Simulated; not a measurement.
{"formula": "Na3BiPu2Te6", "space_group": "C2/m", "property": "electric field gradients and quadrupole couplings", "method": {"name": "r²SCAN+rVV10", "program": "dft", "known_error": "In our tests on 74 crystals, none a known magnet or with a U, 83 quadrupole couplings lay typically 10% from the measured ones, but small ones can be far off, and in four salts with nearly degenerate d orbitals Fe's Mössbauer splittings were mostly 1.6 to 3 times too large."}, "notes": ["The gradients are for atoms at rest. Vzz is the tensor's principal value of largest size. A coupling is the size of eQVzz/h, for the isotope's tabulated quadrupole moment Q (Stone, IAEA, INDC(NDS)-0833, 2021, and for Bi arXiv:2503.19488). A site's number counts its element's sites in the structure's order. The gradients are calculated with harder PAW data than usual, which can change the gradients at elements other than Bi by about a tenth.", "Spin–orbit coupling is left out, which can move the gradients at and beside Bi, Pu and Te. In our tests it moved some heavy elements' by next to nothing, and Bi's in Bi₂Se₃ by over half.", "The gradients are those of the magnetic state, whose order, uneven filling of the orbitals or slight distortion can give a site a gradient or an asymmetry that the structure's symmetry forbids. Where it makes a site's atoms differ, the largest is given. An NQR line leaves out the hyperfine field of that order, which would split it.", "The remaining notes are on the crystal's structure and ground state.", "A partly filled 5f shell has several states in r²SCAN, and a calculation can end in one that is up to 0.1 eV per atom above the lowest, with another gap and another ranking of the magnetic orders.", "With moments on an open 5f shell, the gap in r²SCAN+rVV10 was typically one to two thirds of HSE06's in our tests, both without spin–orbit coupling, which may narrow them.", "r²SCAN+rVV10 can choose the wrong magnetic order, or give one to a crystal that really has none."], "caution": "Some of these results are doubtful; see the notes after them.", "structure": {"cell": {"a": 7.786, "b": 13.54, "c": 7.839, "beta": 109.41}, "sites": [["Na", "2a", 0, 0, 0], ["Na", "4g", 0, 0.3361, 0], ["Bi", "2d", 0, 0.5, 0.5], ["Pu", "4h", 0, 0.1669, 0.5], ["Te", "4i", 0.2473, 0, 0.7397], ["Te", "8j", 0.2467, 0.3342, 0.7403]], "relaxed_in": "r²SCAN+rVV10", "starting_structure": "a calculated one from the Alexandria database"}, "values": {"sites": {"Na1": {"Vzz_1e21_V_per_m2": 0.167, "asymmetry": 0.29, "isotope": "23Na", "quadrupole_coupling_size_MHz": 0.419, "highest_NQR_line_MHz": 0.213}, "Na2": {"Vzz_1e21_V_per_m2": -0.148, "asymmetry": 0.28, "isotope": "23Na", "quadrupole_coupling_size_MHz": 0.371, "highest_NQR_line_MHz": 0.188}, "Bi": {"Vzz_1e21_V_per_m2": -8.56, "asymmetry": 0.23, "Vzz_axis": "at 53° to its shortest bond (to Te)", "isotope": "209Bi", "quadrupole_coupling_size_MHz": 87.4, "highest_NQR_line_MHz": 14.5}, "Pu": {"Vzz_1e21_V_per_m2": null}, "Te1": {"Vzz_1e21_V_per_m2": 19.8, "asymmetry": 0.04}, "Te2": {"Vzz_1e21_V_per_m2": 22.7, "asymmetry": 0.28}}}, "ground_state": {"method": "r²SCAN+rVV10", "program": "dft", "energy_above_hull_meV_per_atom": 4, "magnetic_order": "antiferromagnetic"}, "notes_on_the_results": {"notes": ["In 10²¹ V/m², Vzz comes out as +3.34 (asymmetry 0.90) at Pu. That isn't given as a value, since the f shell may be partly filled, and this calculation can't be relied on for which of its orbitals are filled.", "By Löwdin's projections, Bi's p orbital along the axis of Vzz holds 0.84 electrons, and the two across it 0.79 each on average. These counts move charge from anions to cations, so they compare only between sites with like neighbours, and to about 0.03 electron. In our tests an imbalance of under 0.2 electron followed the gradient poorly.", "Where the asymmetry is near 1, Vzz's sign and axis say little.", "The remaining notes are on the crystal's structure and ground state.", "The ground state's moments on plutonium are the spins alone, without the orbital moments that spin–orbit coupling brings. The real moments on plutonium, and their order, may be quite different, or they may vanish.", "In its magnetic order, a distortion strains the crystal by up to 0.3% and shifts atoms by up to 0.01 Å, which is averaged out in the structure that is given.", "The ground state's band edges weren't searched for again with spin–orbit coupling, so its gap with that may be too wide."]}, "run_times": {"this_property": ["r²SCAN+rVV10 single point with electric field gradients, with its SCF unconverged, 2 runs (24 atoms, 64 k-points, spin-polarised, 800 eV cutoff): 21 to 48 min each on 32 vCPUs (Intel Xeon).", "r²SCAN+rVV10 single point with electric field gradients (24 atoms, 64 k-points, spin-polarised, 800 eV cutoff): 40 min on 32 vCPUs (Intel Xeon).", "r²SCAN+rVV10 single point, with its SCF unconverged (24 atoms, 64 k-points, spin-polarised): 8.1 min on 16 vCPUs (Intel Xeon).", "r²SCAN+rVV10 single point (24 atoms, 64 k-points, spin-polarised): 16 min on 32 vCPUs (Intel Xeon).", "Together these used 68 vCPU-hours."]}}